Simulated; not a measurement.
{"formula": "Ag2Se", "space_group": "Cmcm", "property": "band gap", "method": {"name": "HSE06, without phonons or spin–orbit coupling", "program": "dft", "known_error": "In our tests HSE06 closed several narrow gaps, of up to 0.3 eV, and an optical one of 0.75 eV. A zero can also be false where the real crystal has a lower symmetry."}, "notes": ["The calculation keeps the crystal's symmetry, so it could miss a gap that needs orbitals or charges to order, or atoms to pair.", "The remaining notes are on the crystal's structure and ground state.", "r²SCAN puts Cu's and Ag's filled d levels too high, so such a compound's gap is typically 0.6 to 1.1 eV too narrow, and can close."], "structure": {"cell": {"a": 3.977, "b": 13.647, "c": 4.254}, "sites": [["Ag", "4c", 0, 0.0747, 0.25], ["Ag", "4c", 0, 0.7417, 0.25], ["Se", "4c", 0, 0.3913, 0.25]], "relaxed_in": "r²SCAN", "starting_structure": "a calculated one from the Materials Cloud three-dimensional crystals database, as copied in the data set Massive Atomic Diversity"}, "values": {"band_gap_eV": 0.0}, "measured": ["Measured on Ag2Se (orthorhombic, P212121): band gap 0.15 eV.", "Measured on Ag2Se (β): band gap 0.07 eV.", "Measured on Ag2Se (P212121): band gap 0.15 eV."], "ground_state": {"method": "r²SCAN", "program": "dft", "energy_above_hull_meV_per_atom": 51, "band_gap_eV": 0.0, "magnetic_order": "none"}, "notes_on_the_results": {"notes": ["The remaining notes are on the crystal's structure and ground state.", "The crystal lies 51 meV per atom above another structure of this formula, a measured one (COD 2230972) in space group P2_12_12_1."]}, "run_times": {"this_property": ["HSE06 single point with band energies (6 atoms, 189 k-points, bands at 6 k-points): 1.7 min on 16 vCPUs (AMD EPYC).", "HSE06 single point (6 atoms, 189 k-points): 34 s on 16 vCPUs (AMD EPYC).", "Together these used 36 vCPU-minutes."]}}